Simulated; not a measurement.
{"property": "adsorption energy", "adsorbate": "SiMe2(NMe2)2", "adsorbate_name": "bis(dimethylamino)dimethylsilane", "adsorbate_formula": "C6H18N2Si", "surface": "α-quartz SiO₂(0001) with 9.7 geminal silanols per nm²", "series": ["Adsorption of SiMe2(NMe2)2 on hydroxylated SiO₂, changing its form and face"], "definition": "The energy of the slab with one adsorbate, less those of the relaxed clean slab and the free adsorbate, so that a negative one means binding. It has no zero-point, thermal or spin–orbit term.", "method": "Plane-wave PAW DFT, with a dipole correction and Gaussian smearing of 0.01 eV, extrapolated to none. r²SCAN+rVV10 relaxed the slabs at a cutoff of 570 eV with the Γ point. rev-vdW-DF2, RPBE-D3, HSE06-D3 and ωB97M-V are self-consistent single points on those structures, at 510 eV (570 for ωB97M-V). D3 is the dftd3 library's, with zero damping for RPBE and Becke–Johnson damping for HSE06. The free adsorbate is in a box, at Γ, relaxed from a conformer that the learned potential OrbMol chose. The DFT code's cutoffs are the middle of a smooth edge, and its single points have its search for lower electronic states. The slab's runs have no spin, and that with the adsorbate was tested for a magnetic state.", "slab": "The slab was cut from the bulk crystal, with five planes of Si. Its lowest layers are held at the bulk's places, and their cut bonds are capped with OH. Its top was annealed with the learned potential PET-MAD-S 1.6, and r²SCAN+rVV10 then chose among several forms. Its cell has 35 Si, 84 O and 28 H, and one adsorbate on one side, which is 0.70 per nm².", "search": "The learned potential PET-MAD with D3 and another learned potential proposed poses from 240 starts and 48 further moves. DFT took a few steps in 10 trials, and went on to relax 5. The search was for the whole molecule, and didn't look for its reactions, whose products may lie much lower. Starts were put in contact, so a barrier may lie between the gas and a structure here.", "known_errors": "Against 14 measured energies of small molecules on hydroxylated silica, r²SCAN+rVV10 failed our check. It missed them by 0.51 eV on average (95% of their mean), mostly binding too strongly, and changes between like cases by 0.30 eV (326%). The other methods' errors in the energies were 83% in rev-vdW-DF2, 78% in RPBE-D3, 101% in HSE06-D3 and 93% in ωB97M-V. All but one of those cases set a powder against the best site of a small patch of glass, which has deep hollows and strained Si. They leave out additions across a Si–O bond, by a rule made after the first results. On quartz, the one crystal, r²SCAN+rVV10's error was 5%. None of those adsorbates had Si. In 76 adsorptions of molecules on silicon and, less often, its oxide and nitride, mostly weak ones, the mean differences from our values corrected to CCSD(T) were 8% (0.05 eV) for r²SCAN+rVV10, 10% for rev-vdW-DF2, 12% for ωB97M-V, 15% for RPBE-D3 and 17% for HSE06-D3. In 70 random cases, two searches that were at least as thorough as this one differed by over 0.05 eV in five (by up to 1.2 eV, or about 50%), and in a sixth only one of them found a minimum with the molecule whole. So a lower structure is missed in a few per cent or more. In 25 cases, 1.3 to 2 times the area moved the energy by 0.02 eV on average (1%), and 0.19 at most. In 27 cases on nine crystalline faces, a slab half as thick again moved it by 0.01 eV on average (1%) and 0.08 at most, but on rutile TiO₂(110) the thickness moved it by up to 0.3 eV (12%).", "adsorption_energy_eV": {"r²SCAN+rVV10": -0.78, "rev-vdW-DF2": -0.73, "RPBE-D3": -0.71, "HSE06-D3": -0.76, "ωB97M-V": -0.68}, "agreement": "The 5 functionals agree on the sign. They span 0.10 eV, or 13% of r²SCAN+rVV10's value.", "log10_of_the_desorption_rate_per_s": {"about": "Only an estimate, which takes the binding energy for the barrier. Its prefactor of 1e16 per second is assumed, and could be off by two or three powers of ten. Each 0.1 eV of error in the energy is about another, and r²SCAN+rVV10 mostly binds too strongly, so the true rate is probably higher, and may lie outside the range. A reaction may come first.", "150 °C": {"r²SCAN+rVV10": 7, "range_over_the_functionals": [7, 8]}, "300 °C": {"r²SCAN+rVV10": 9, "range_over_the_functionals": [9, 10]}}, "in_r²SCAN+rVV10": {"geometry": {"about": "A bond here is a distance within 0.4 Å of the sum of two covalent radii, or 0.3 Å with H.", "binding": "No atom of it is within bonding distance of the surface. It accepts 1 hydrogen bond.", "hydrogen_bonds_ang": [{"surface O–H···N": 1.44}], "height_of_its_lowest_C_over_the_outermost_O_ang": 2.23, "its_most_changed_bonds_free_and_adsorbed_ang": {"Si–N": [[1.724, 1.797], [1.724, 1.717]], "C–N": [[1.445, 1.47], [1.448, 1.471], [1.445, 1.449], [1.448, 1.449]], "Si–C": [[1.871, 1.854], [1.871, 1.859]]}, "largest_move_in_the_slab_but_for_H_ang": {"O": 0.31}, "shortest_distance_to_its_periodic_images_ang": 7.02}, "parts_of_the_energy_eV": {"straining_the_slab": 0.69, "straining_the_adsorbate": 0.16, "joining_the_two_in_those_shapes": -1.63}, "rVV10's_term_within_the_whole_eV": -0.37, "bader_charges_e": {"net_on_the_adsorbate's_atoms": 0.15, "at_its_closest_bonds_before_and_after": {"surface H (which had bonds to 1 O)": [0.64, 0.61], "adsorbate N (which had bonds to 2 C and 1 Si)": [-1.53, -1.45]}}, "dipole_of_the_free_adsorbate_debye": 0.06, "shift_of_the_vacuum_level_on_adsorption_eV": -0.93, "other_relaxed_structures": [{"binding": "No atom of it is within bonding distance of the surface, and it has no ordinary hydrogen bond.", "energy_from_the_same_zero_eV": -0.51}], "structure": {"about": "In Å, from the slab's nearest atom, with z along the outward normal.", "cell_ang": [[12.878, 0.0, 0.0], [-6.439, 11.153, 0.0], [0.0, 0.0, 30.0]], "adsorbate": ["Si -0.80 1.22 2.13", "C 0.73 2.27 2.19", "H 1.49 1.93 2.90", "H 1.20 2.30 1.20", "H 0.46 3.29 2.45", "C -2.08 1.95 1.01", "H -2.36 2.95 1.36", "H -2.99 1.36 0.91", "H -1.66 2.05 0.01", "C -0.62 0.74 4.87", "N -1.44 0.99 3.71", "C -2.85 0.76 3.98", "H -0.71 -0.30 5.22", "H 0.44 0.93 4.65", "H -0.91 1.39 5.71", "H -3.04 -0.28 4.28", "H -3.45 0.97 3.10", "H -3.20 1.40 4.79", "C 0.93 -0.94 1.90", "N -0.30 -0.33 1.37", "C -1.36 -1.34 1.30", "H 1.75 -0.22 1.86", "H 1.21 -1.80 1.29", "H 0.80 -1.27 2.94", "H -2.26 -0.90 0.86", "H -1.59 -1.75 2.29", "H -1.05 -2.16 0.65"], "nearest_atoms_of_the_slab": ["H 0.00 0.00 0.00", "O -3.25 -0.42 -1.30", "H 0.46 1.85 -1.25", "O 0.24 0.28 -1.03", "H -3.61 -1.33 -1.29", "O 0.77 2.79 -1.38", "O 1.64 -2.01 -1.34", "O -4.69 1.85 -1.17", "O -2.48 1.68 -2.59", "H 1.24 -2.90 -1.26", "H -1.88 4.72 -1.11", "H 2.65 3.15 -1.18", "O -0.93 4.91 -1.09", "Si -3.78 0.85 -2.11", "H -4.28 3.51 -1.23", "O -3.76 -3.10 -1.11", "Si 0.00 4.00 -2.10", "H -0.07 -4.82 -1.15", "O -1.55 -3.02 -2.57", "H -5.64 1.65 -1.17", "H 3.63 -1.66 -1.13", "O -3.87 4.39 -1.36", "O 3.61 3.33 -1.14", "Si 0.96 -0.72 -2.07", "O 0.89 -4.62 -1.12", "Si -2.79 -3.95 -2.11", "O -0.94 3.62 -3.37", "O -2.04 -5.20 -1.40"]}}, "orbital_levels_from_the_vacuum_eV": {"about": "A thin slab's edges differ from a thick crystal's, and may be those of either face. An empty level within 1.2 eV of the vacuum is left out.", "r²SCAN+rVV10": {"clean_slab_over_the_whole_zone": {"highest_filled": -8.37, "lowest_empty": -1.91}, "free_adsorbate": {"highest_filled": -4.92}, "with_the_adsorbate_on_the_mesh": {"highest_filled": -5.13, "shares_of_those_on_the_adsorbate": [0.96]}}, "HSE06": {"clean_slab_over_the_whole_zone": {"highest_filled": -9.29, "lowest_empty": -1.64}, "free_adsorbate": {"highest_filled": -5.62}, "with_the_adsorbate_on_the_mesh": {"highest_filled": -5.81, "shares_of_those_on_the_adsorbate": [0.96]}}}, "runs_below": "They are those on the slab with its adsorbate, and any that ran out of memory. The references' had like inputs, and are left out with their warnings. The first steps were stopped after six on purpose, which the DFT code can call a failure.", "run_times": ["relaxations with a learned potential, and not DFT (174 atoms): 90 s on one shared H100.", "search for poses with the learned potential PET-MAD-S 1.6.0 and D3 (174 atoms): 1,631 s on 16 vCPUs (Intel Xeon).", "r²SCAN+rVV10 first steps from several poses in the DFT code, 3 runs (174 atoms): 254 to 496 s each on 8 vCPUs (AMD EPYC).", "r²SCAN+rVV10 relaxation, 5 runs (174 atoms): 123 to 369 s each on 8 vCPUs (AMD EPYC).", "r²SCAN+rVV10 single point, 3 runs (174 atoms): 145 to 218 s each on 8 vCPUs (AMD EPYC).", "rev-vdW-DF2 and RPBE single points (174 atoms): 51 s on 8 vCPUs (AMD EPYC).", "HSE06 single point (174 atoms): 16 s on one H100.", "ωB97M-V single point (174 atoms): 19 s on one H200."]}